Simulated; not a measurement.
{"formula": "Pb4O(BO3)(PO4)", "space_group": "P2_1/c", "property": "point defect", "of": {"defect": "F on O's site", "site": ["O", "4e", 0.2098, 0.7202, 0.1639]}, "method": {"name": "r²SCAN supercell at one k-point, searched from several starting structures in PBEsol, corrected for its size, and set against HSE06's band edges", "program": "VASP 6.6.1, with our DFT code for the band edges and the permittivity, and pydefect 0.10.1 for the correction"}, "notes": ["The remaining notes are on the crystal's structure and ground state.", "The gap in r²SCAN is typically 20 to 30% too narrow, by our tests.", "With spin–orbit coupling a gap in r²SCAN is usually too narrow, so it needn't be nearer the real one than the gap without."], "caution": "Some of these results are doubtful; see the notes after them.", "values": {"host_band_gap_eV": 3.91, "stable_charges": [1, -1], "further_charges_may_be_stable": true, "transition_levels": [{"charges": "+1/-1", "above_valence_band_eV": 2.89, "below_conduction_band_eV": 1.02}], "formation_energy_with_fermi_level_at_valence_band_top_eV": {"+1": -1.98, "-1": 3.8}, "formation_energy_with_fermi_level_in_mid_gap_eV": -0.03, "growth_for_these_energies": {"favours_the_defect": "most", "chemical_potentials_from_elements_at_0_K_eV": {"F": -3.87, "O": -2.52}, "in_equilibrium_with": ["elemental Pb", "solid Pb₂B₂O₅ from the Materials Project", "solid Pb₂(BO₃)F from the Materials Project", "solid Pb₅(PO₄)₃F from the Materials Project"]}}, "structure": {"cell": {"a": 10.202, "b": 7.029, "c": 13.004, "beta": 112.93}, "sites": [["Pb", "4e", 0.0465, 0.1966, 0.4247], ["Pb", "4e", 0.2594, 0.0086, 0.7938], ["Pb", "4e", 0.2724, 0.5085, 0.7688], ["Pb", "4e", 0.3662, 0.7278, 0.0674], ["B", "4e", 0.0398, 0.7396, 0.3585], ["P", "4e", 0.3974, 0.2503, 0.1031], ["O", "4e", 0.0251, 0.126, 0.5983], ["O", "4e", 0.0347, 0.0973, 0.2123], ["O", "4e", 0.1851, 0.7484, 0.8859], ["O", "4e", 0.2098, 0.7202, 0.1639], ["O", "4e", 0.2941, 0.0821, 0.0917], ["O", "4e", 0.3242, 0.1093, 0.5055], ["O", "4e", 0.4323, 0.1417, 0.7141], ["O", "4e", 0.4627, 0.6767, 0.4022]], "relaxed_in": "r²SCAN", "starting_structure": "a measured one from the Crystallography Open Database"}, "ground_state": {"method": "r²SCAN", "program": "our DFT code", "energy_above_hull_meV_per_atom": 0, "magnetic_order": "none"}, "notes_on_the_results": {"notes": ["Charges from +3 to −3 were calculated, in a supercell of 112 atoms whose images lie 12.4 Å apart. There, at one mean-value k-point, away from Γ, VASP relaxed 29 defect structures with PBEsol, and then, with r²SCAN, the best at each charge that the defect held. A relaxation stops, often at its first step in the second functional, once it is predicted to gain under 4 meV more in the first or 8 meV in the second, and that gain is counted. One that runs out of steps may have up to 50 meV left. The size correction (after Kumagai and Oba) uses a static permittivity of 20 to 33 by axis. Of three sites it is on the one that is lowest at a charge of +1, by 0.58 and 0.74 eV in PBEsol. Its other charges were started only there, and on another site its levels may differ. Of the eight sites that O has, only three were calculated.", "Aligned by the mean electrostatic potential, HSE06's valence-band top lies 0.50 eV below r²SCAN's, and its conduction-band bottom 0.17 eV above r²SCAN's, whose gap is 3.24 eV with the supercell's settings. These values leave out spin–orbit coupling, which narrows the ground state's gap by 0.23 eV. Unless it is said below, a deep level stays put while those edges move, so its depth changes by that edge's shift.", "The level (+1/−1) is where those two charges cross, but the charge 0 may be stable between them, since its electron might trap itself in so polar a crystal, and no distortion that would trap it was calculated. The charge of −1 may not be stable at all, since the state at a charge of 0 may lie lower.", "At a charge of +1, it has 4 Pb at 2.34 to 2.62 Å, where O had 4 Pb at 2.24 to 2.42 Å. At a charge of +3, it has 4 Pb at 2.31 to 2.60 Å, where O had 4 Pb at 2.24 to 2.42 Å, and 2 O atoms have moved 0.8 to 0.9 Å off their sites. At a charge of −1, it has 2 Pb at 2.32 Å and 2 B at 2.60 to 2.72 Å, where O had 4 Pb at 2.24 to 2.42 Å (of which 3 Pb are now 3.34 to 4.80 Å away), and lies 3.0 Å off the site. At a charge of −3, it has 2 Pb at 2.32 to 2.37 Å, 2 B at 2.62 to 2.68 Å and 4 O at 2.71 to 2.79 Å, where O had 4 Pb at 2.24 to 2.42 Å (of which 3 Pb are now 2.87 to 4.52 Å away), and lies 2.7 Å off the site, and 2 Pb atoms have moved 0.9 Å off their sites.", "The following capture's numbers are only for information, and aren't settled, since the energy of one of its two charges isn't. At a charge of −3 the defect can capture a hole from the valence-band top, which frees 3.13 eV. The atoms then move, by 21.6 amu^½ Å in mass-weighted distance, and give 0.61 eV to phonons, so the emission peaks at 2.52 eV. Of that relaxation, 0.16 eV is the correction for the cell's size, mostly for the ions' polarisation beyond it. The motion and its forces are only those within the cell. By the forces that set off that motion, the phonons' mean energy is 35 meV, and so the Huang–Rhys factor is 18. That makes the band 0.34 eV wide at half its height in the cold, and 0.45 eV at 300 K. The two states' parabolas cross 2.6 eV up, which is the classical barrier to capture without light. Any error in HSE06's gap passes into these energies. This capture is at the level (−2/−3), 3.13 eV above the valence-band top and 0.78 eV below the conduction-band bottom. That isn't among the levels above, since the state at a charge of −2 misses being stable by 0.30 eV where it comes nearest. In that state, with one unpaired electron and 56% of the atoms' spin on three Pb, it has 2 Pb at 2.31 Å and 2 B at 2.65 to 2.77 Å, where O had 4 Pb at 2.24 to 2.42 Å (of which 3 Pb are now 3.15 to 4.74 Å away), and lies 3.0 Å off the site.", "Not every starting structure settled in the search for a distortion that traps an electron at a charge of +3, so a lower state at a charge of +2 may have been missed.", "These further numbers aren't settled. A state at a charge of 0 isn't counted, since a carrier might trap itself more deeply. If it is counted, then by r²SCAN's own states, at +3, +1, 0, −1, −2 and −3, the metastable (+1/0) lies 0.38 eV below the conduction-band bottom. At a charge of +2 the search for a trapped electron found one that is bound by 3.23 eV, but its level reached the gap's other edge, where this method can't follow it. The distortion that traps the electron costs 0.64 eV, so that its light would peak at 0.05 eV. With a calculated band mass of 0.83 free-electron masses, a hydrogen-like model would bind the electron at a charge of +2 by roughly 0.17 eV.", "At a charge of +3, but for the move of the valence-band top to HSE06's, holes are bound hardly more deeply than in the perfect crystal, if at all, and may lie on the host. So that charge isn't counted. At a charge of −3, but for the move of the conduction-band bottom to HSE06's, electrons are bound hardly more deeply than in the perfect crystal, if at all, and may lie on the host. So that charge isn't counted. Whether a charge more positive than +1 is stable isn't known, since that turns on an energy that this method can't give. Whether a charge more negative than −1 is stable isn't known, since that turns on an energy that this method can't give.", "These numbers aren't settled, and are only for information. With the Fermi level at the valence-band top, the formation energy came out at −2.89 eV at a charge of +3, 7.53 eV at −2 and 10.65 eV at −3. Counted from the valence-band top, the runs put the level (+3/+1) at 0.45 eV and the level (−1/−3) at 3.43 eV.", "F₂ and O₂ are taken as no richer than at 1000 K and 1 bar, and all else is at 0 K. With the Fermi level less than 1.98 eV above the valence-band top, or less than 0.11 eV below the conduction-band bottom, its energy is below zero, so it would form until it had pushed the Fermi level back.", "At a charge of −1 and −3 it has moved so far that it is really an interstitial beside a vacancy. Only the nearest neighbours are listed, so longer bonds may be left out. In such a compound of Pb, HSE06's gap may be too wide as well as too narrow, and the levels' depths err with it. The edges' error also passes into the formation energies of charged states, and of those with a shallow or localised carrier.", "The remaining notes are on the crystal's structure and ground state.", "The ground state's band edges weren't searched for again with spin–orbit coupling, so its gap with that may be too wide."], "on_the_method": {"known_error": "Twenty donors' levels were 0.15 eV from measured ones on average, but the seven deeper than 0.1 eV were 0.4 off and the worst 1.4; formation energies were 0.5 eV off for Schottky and Frenkel pairs, nearly all in halides, and a like calculation of neutral oxygen vacancies was 0.8 eV off."}}, "run_times": {"this_property": ["Our DFT code, r²SCAN single point (56 atoms, 12 k-points): 13 s on 16 vCPUs (Intel Xeon).", "Our DFT code, HSE06 single point with band energies (56 atoms, 9 k-points, bands at 1 k-point): 5.0 min on 32 vCPUs (Intel Xeon).", "Our DFT code, r²SCAN single point with band energies (56 atoms, 24 k-points, bands at 4 k-points): 12 s on 16 vCPUs (AMD EPYC).", "Our DFT code, r²SCAN DFPT Γ-point phonons, permittivity and Born charges with their ground state (56 atoms, 12 k-points, further k-points of its own for the field's response): 3.5 min on 16 vCPUs (AMD EPYC).", "pydefect, finite-size charge corrections, 44 runs: 2 to 5 s each on 4 vCPUs, summing to 1.8 min.", "Its runs, timed or not, include those on the perfect crystal, and any on an element, but not those behind its hull of competing phases."]}}